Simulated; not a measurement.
{"formula": "Dy2Mn3Cu9P7", "space_group": "P-6", "property": "optical response and colour of a metal", "method": {"name": "r²SCAN", "program": "our DFT code", "known_error": "In our tests on 21 metals, its reflectance near 633 nm missed the measured one by 4 percentage points in the median, but by 19 to 28 in copper, TiN and AuAl₂, and in an earlier test by 38 in VN."}, "notes": ["The spectrum is that of independent particles, without local fields or spin–orbit coupling. The free electrons' damping isn't calculated, but taken as 0.1 eV. The transitions between bands are smeared by 0.1 eV, and their lifetimes, which would smooth peaks and dips, are left out.", "A reflectance is a flat surface's at normal incidence, and the colour is that of its mirror reflection in daylight. They and ε are means over polarisations. The film is free-standing and has that mean ε, and the sunlight is AM1.5G. The sphere is far smaller than the wavelength, and a value for a range is a mean over photon energy.", "The remaining notes are on the crystal's structure and ground state.", "Dy is calculated as trivalent, with its 4f electrons held in the core, so their moment and levels are left out. Its PAW file is pslibrary's, regenerated with an added f projector that was set by agreement with VASP.", "r²SCAN can give a metal moments that are too large, or that the real one lacks, and can choose the wrong order."], "caution": "Some of these results are doubtful; see the notes after them.", "values": {"unscreened_plasma_energy_of_free_electrons_eV": null, "polarisation_of_plasmon_and_onset": "none, as they are those of the mean ε", "lowest_plasmon_eV": null, "interband_onset_eV": null, "reflectance_percent": {"450 nm": 47, "550 nm": 50, "633 nm": 51, "650 nm": 51}, "permittivity_at_633_nm": {"ε1": 9.8, "ε2": 23}, "interband_ε2": {"0.5 eV": 15, "0.75 eV": 15, "1 eV": 19, "1.25 eV": 19, "1.5 eV": 21, "2 eV": 22, "3 eV": 15, "5 eV": 8.4}, "colour_CIELAB": {"L*": 76, "a*": 0, "b*": 3, "C*": 3}, "sunlight_absorbed_by_an_opaque_piece_percent": 51, "daylight_through_a_10_nm_film_percent": 22, "width_of_hyperbolic_range_eV": 0.0, "absorption_of_a_small_sphere_in_water_um2_per_um3": {"400 to 700 nm": 12, "700 to 1350 nm": 3.2}, "mean_interband_ε2_from_800_to_2500_nm": 18}, "structure": {"cell": {"a": 9.527, "c": 3.768}, "sites": [["Dy", "1a", 0, 0, 0], ["Dy", "1d", "1/3", "2/3", 0.5], ["Mn", "3j", 0.4458, 0.2048, 0], ["Cu", "3j", 0.0966, 0.7227, 0], ["Cu", "3k", 0.0456, 0.2861, 0.5], ["Cu", "3k", 0.4997, 0.4489, 0.5], ["P", "1f", "2/3", "1/3", 0.5], ["P", "3j", 0.0835, 0.461, 0], ["P", "3k", 0.2461, 0.2048, 0.5]], "relaxed_in": "r²SCAN", "starting_structure": "a measured one from the Crystallography Open Database"}, "ground_state": {"method": "r²SCAN", "program": "our DFT code", "energy_above_hull_meV_per_atom": 0, "magnetic_order_without_4f_moments": "antiferromagnetic", "kind_of_order_is_decided_in_this_method": false}, "notes_on_the_results": {"notes": ["In this method it is a semimetal, whose few free carriers depend on how the Fermi level is smeared. Their plasma energy comes out about 0.8 eV (0.5 across c and 1.2 along c), which is too rough to count as a value, and the plasmon gets none either.", "Up to 8 eV, the mean ε₂ of the transitions between bands has a local peak of 23 at 1.8 eV. It is already over 1 at 0.3 eV, the lowest energy that is looked at, so no onset is given.", "At 633 nm, depending on the polarisation, it reflects 52% across c and 50% along c, a contrast of 2 points.", "The absorption of a small sphere of it in water has no strong, clear peak between 0.5 and 5 eV, but rises to 51 μm² per μm³ by 5 eV. The sphere's plasmon needs ε₁ near −3.5 and a small ε₂.", "From 6.53 eV to 6.70 eV, ε₁ is negative for one polarisation and positive for another, and that is the widest of several such stretches. But to count as hyperbolic it has to be larger in size than ε₂ in both, and no such range is 0.05 eV wide. Within that stretch it comes nearest at 6.59 eV, where ε is −0.02 + 8.5i across c and 0.14 + 7.8i along c.", "r²SCAN puts the filled d bands of Cu too high, so any transitions from them begin too low, in a true metal by some tenths of an eV. These are the figures of the magnetic order that is given, and can change much with that order. The plasma energy and colour can be far off if the moments are false. Its magnetic order, with its orbitals, has less symmetry than the structure, and so adds to any difference between polarisations. Domains, or warmth, would average that part out. The 4f electrons of Dy are held in the core, so every transition from or to them is missing.", "The remaining notes are on the crystal's structure and ground state.", "The magnetic order is undecided, since the lowest states are too close to rank with confidence.", "A non-collinear magnetic order, of which none was calculated, is likely to be lower.", "In its magnetic order, a distortion shifts atoms by up to 0.03 Å, which is averaged out in the structure that is given.", "The ground state's bands, in r²SCAN, touch or overlap only slightly, and that functional can close a real gap."]}, "run_times": {"this_property": ["Our DFT code, r²SCAN single point with independent-particle optics (42 atoms, 234 k-points, 506 bands, k·p interpolation between the k-points, spin-polarised): 12 min on 32 vCPUs (AMD EPYC)."]}}